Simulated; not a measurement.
{"material": "amorphous SiO₂/largely crystalline HfO₂ with an oxide layer of 75% Y and 25% Rb", "family": "dipole layers between amorphous silica and largely crystalline hafnia", "design": {"dopant": "Y", "codopant": "Rb", "share": 25}, "added_cations_1e14_per_cm2": {"Rb": 1.81, "Y": 5.44}, "method": "Learned potentials made this structure. NEP89 quenched the two films, and PET-MAD relaxed them, and then, with every mass set to 25 u, melted the middle of the stack at 5000 K, held it at 3200 K for 4.5 ps, cooled it to 1400 K in 9 ps and then to 100 K, and relaxed it. r²SCAN at 500 eV (PAW, Γ point, dipole correction) then relaxed it for up to 12 steps, towards 0.12 eV/Å. Atoms tagged 0 stayed where the potentials put them, and those tagged 2 moved as one body. The undoped stacks' and crystalline oxides' values were calculated beforehand in the DFT code, with the same PAW files. A threshold shift is the vacuum step of a blank, which is the same stack with a layer of HfO₂, less this stack's.", "check_against_measurements": "This method missed its check: for six elements, differences between mean shifts were 0.32 V off, where 0.25 was allowed and predicting no change gives 0.44. That supports a large change's direction, and not its size. The other quantities are unchecked. No measured shift was compared for Rb. Measured with Y alone, in other stacks: −0.14 V for 0.1 nm of its oxide, and −0.22 V for 0.7 nm (Zheng et al., IEEE Transactions on Electron Devices, 2022).", "limits": "There is no silicon channel, gate metal or fixed charge, and the layer was put at the interface by hand. The potentials have no explicit long-range electrostatics. PET-MAD's energies favour large dipoles more than r²SCAN's do, so it probably exaggerates differences between layers. The slab's free faces can set its gap. The melt's height is fixed by an assumed volume for each oxide, which the added thickness mostly repeats.", "note": "This is one small glass. Its step scatters from glass to glass by 0.6 to 1.2 V, depending on the layer, so only the mean of many is a prediction. A state's shares are as the DFT code divides it among the atoms, and another division would give other shares.", "zero_of_the_shifts": "The blank only adds HfO₂ to HfO₂, which should shift nothing, yet its vacuum step lies 0.26 ± 0.05 V from that of the stack with no layer, for an unknown cause. So the zero of these shifts is unsure by about that much, and those from the blank were mostly more negative than the measured ones.", "threshold_shift_of_all_cells_V": {"mean": -1.014, "standard_error": 0.09, "cells": 125, "mean_from_the_stack_with_no_layer": -0.749}, "r2SCAN": {"vacuum_step_hafnia_less_silica_eV": -1.087, "slab_gap_eV": 3.105, "highest_filled_state_shares": {"Si": 0.05, "O": 0.94, "Hf": 0.0, "Y": 0.0, "Rb": 0.01}, "lowest_empty_state_shares": {"Si": 0.0, "O": 0.4, "Hf": 0.6, "Y": 0.0, "Rb": 0.0}, "threshold_shift_V": -0.888, "largest_force_left_eV_per_angstrom": 0.075, "dopants": {"Rb": {"effective_coordination_number": 4.96, "oxygen_bond_angstrom": 2.926, "share_of_its_oxygens_on_Si": 0.77, "share_of_its_oxygens_on_Hf": 0.23}, "Y": {"effective_coordination_number": 5.11, "oxygen_bond_angstrom": 2.247, "share_of_its_oxygens_on_Si": 0.45, "share_of_its_oxygens_on_Hf": 0.55}}, "Si_O_Si_bridges": 43, "oxygens_on_one_Si": 10, "O_O_bonds": 0}, "structure_from_the_learned_potentials": {"cell_angstrom": [10.5, 10.5, 29.0], "elements": "Si Si O O O Si O Si Si O O Si O O Si O O O O O O Si O O Si Si Si Si O O O Si O O O O Si O Si O O O O O Si O O O Si O O Si O Si O O Si O O O Si O Si O O O O O Si O Si O O O O Hf O Hf O Hf O O Hf O Hf Hf O O Hf O O O Hf O Hf O Hf O O O Hf O Hf O Hf Hf O Hf O O O O O O O O O O O O Hf O O O O Hf Hf O O Hf O O O Hf Hf Hf O Hf O O Hf O O O Y Y O O Y O O O Y Y O Rb O O O Rb O Y", "tags": "011011000100011110110110101111011001110111111100100100111010000011000100212111112222122221121212211111221112212111212121221212121222212221112211111111111111111111", "positions_angstrom": [[5.265, 9.789, 6.109], [7.565, 5.793, 9.134], [6.4, 0.562, 14.841], [4.364, 3.748, 6.514], [8.71, 5.466, 10.232], [0.042, 4.252, 14.537], [2.082, 4.79, 7.164], [4.171, 7.804, 8.122], [0.012, 1.104, 6.836], [4.281, 0.102, 11.954], [4.382, 6.175, 7.842], [0.307, 8.926, 5.844], [2.952, 1.602, 7.319], [10.467, 1.456, 12.377], [9.277, 8.135, 11.312], [7.852, 1.696, 12.68], [6.373, 3.81, 14.009], [5.263, 8.869, 7.486], [9.252, 3.01, 10.766], [1.669, 10.081, 12.141], [6.665, 4.502, 8.635], [7.0, 7.21, 13.256], [1.736, 2.923, 9.058], [0.81, 10.486, 5.948], [0.166, 10.391, 12.705], [8.231, 9.89, 6.081], [1.16, 6.297, 11.236], [3.259, 6.487, 10.284], [2.682, 6.519, 11.852], [6.4, 8.716, 13.451], [0.596, 0.721, 8.334], [5.462, 4.508, 12.93], [1.72, 6.468, 9.693], [3.448, 6.298, 5.473], [4.139, 8.991, 5.183], [9.437, 9.646, 11.87], [2.824, 0.63, 11.579], [5.877, 4.028, 11.378], [2.056, 1.378, 8.652], [9.442, 3.584, 13.478], [9.171, 8.256, 9.693], [9.609, 4.116, 15.947], [6.308, 6.348, 10.018], [3.889, 4.141, 13.301], [9.898, 4.385, 10.198], [1.458, 3.446, 14.354], [1.498, 8.148, 5.053], [10.365, 4.466, 8.641], [9.221, 2.451, 12.313], [6.758, 9.815, 5.423], [2.825, 8.132, 7.264], [5.607, 4.79, 9.951], [8.307, 6.558, 7.934], [2.994, 7.885, 5.656], [3.98, 7.838, 9.727], [2.672, 0.656, 9.946], [2.884, 2.872, 13.694], [8.932, 0.849, 6.473], [0.147, 7.405, 11.749], [9.318, 9.075, 5.155], [3.603, 5.219, 6.734], [0.397, 2.699, 6.726], [4.455, 2.186, 7.12], [5.073, 0.924, 6.284], [4.014, 5.083, 10.057], [0.51, 4.822, 11.303], [5.297, 2.321, 8.52], [10.45, 8.149, 7.263], [1.056, 3.74, 7.834], [5.791, 6.142, 12.991], [9.045, 8.014, 8.092], [8.076, 9.159, 7.514], [2.157, 5.701, 23.887], [0.258, 9.822, 18.464], [9.153, 5.7, 23.884], [9.14, 8.469, 18.643], [5.811, 7.022, 19.712], [3.922, 6.032, 19.764], [3.803, 7.43, 18.21], [7.423, 0.545, 19.875], [9.146, 2.891, 23.943], [2.152, 0.45, 23.893], [0.404, 1.742, 23.521], [0.408, 0.488, 21.937], [9.401, 3.11, 17.893], [9.159, 9.58, 22.424], [9.158, 0.452, 23.895], [0.403, 3.215, 22.135], [3.905, 6.99, 23.519], [9.025, 1.781, 19.486], [7.968, 6.845, 17.929], [5.654, 8.14, 23.946], [7.553, 5.726, 19.689], [5.65, 0.45, 23.88], [2.106, 8.613, 18.422], [7.413, 0.483, 21.937], [2.156, 4.328, 22.416], [9.209, 4.567, 20.265], [3.933, 10.001, 18.351], [2.109, 7.069, 19.986], [5.548, 3.348, 18.414], [5.6, 9.835, 20.293], [9.15, 4.326, 22.417], [7.391, 5.737, 21.937], [0.392, 5.932, 19.798], [3.869, 0.773, 19.862], [9.265, 8.791, 16.507], [5.648, 4.33, 22.42], [2.157, 2.892, 23.944], [9.131, 9.855, 20.339], [2.155, 8.142, 23.945], [7.383, 9.655, 18.389], [2.154, 9.879, 20.193], [5.801, 1.805, 19.7], [7.409, 8.461, 22.134], [9.177, 7.093, 20.133], [5.65, 5.698, 23.898], [2.063, 9.408, 16.581], [3.893, 0.481, 21.932], [0.28, 5.836, 14.508], [5.656, 9.572, 22.416], [5.647, 2.89, 23.944], [2.17, 4.578, 20.292], [3.906, 8.457, 22.126], [8.978, 1.621, 16.602], [3.9, 1.741, 23.513], [2.174, 3.326, 18.701], [3.902, 3.205, 22.118], [3.86, 4.598, 18.29], [7.404, 6.99, 23.521], [0.408, 8.461, 22.124], [0.409, 5.738, 21.932], [7.397, 3.21, 22.125], [0.388, 0.76, 19.834], [0.408, 6.994, 23.515], [2.156, 9.578, 22.418], [3.909, 5.734, 21.935], [5.467, 8.634, 18.496], [2.126, 1.921, 20.171], [3.749, 2.068, 18.166], [7.4, 1.744, 23.515], [9.16, 8.14, 23.947], [0.357, 7.255, 18.086], [7.521, 4.097, 18.245], [7.518, 2.479, 15.108], [4.511, 0.749, 16.304], [5.692, 4.565, 20.209], [8.036, 7.386, 12.003], [9.456, 6.542, 16.12], [3.479, 1.84, 14.784], [5.469, 9.041, 16.528], [7.793, 7.012, 14.678], [7.298, 9.137, 15.548], [0.227, 0.068, 16.321], [2.611, 2.097, 12.278], [7.573, 1.414, 9.089], [10.487, 10.08, 14.249], [0.491, 4.484, 18.273], [5.978, 2.382, 16.742], [2.803, 7.673, 14.419], [0.73, 1.929, 18.033], [6.186, 0.245, 12.744]]}, "structure_after_r2SCAN": {"cell_angstrom": [10.5, 10.5, 29.0], "elements": "Si Si O O O Si O Si Si O O Si O O Si O O O O O O Si O O Si Si Si Si O O O Si O O O O Si O Si O O O O O Si O O O Si O O Si O Si O O Si O O O Si O Si O O O O O Si O Si O O O O Hf O Hf O Hf O O Hf O Hf Hf O O Hf O O O Hf O Hf O Hf O O O Hf O Hf O Hf Hf O Hf O O O O O O O O O O O O Hf O O O O Hf Hf O O Hf O O O Hf Hf Hf O Hf O O Hf O O O Y Y O O Y O O O Y Y O Rb O O O Rb O Y", "tags": "011011000100011110110110101111011001110111111100100100111010000011000100212111112222122221121212211111221112212111212121221212121222212221112211111111111111111111", "positions_angstrom": [[5.265, 9.789, 6.109], [7.57, 5.791, 9.135], [6.728, 0.459, 14.611], [4.364, 3.748, 6.514], [8.734, 5.498, 10.222], [0.321, 4.084, 14.346], [2.082, 4.79, 7.164], [4.171, 7.804, 8.122], [0.012, 1.104, 6.836], [4.448, -0.022, 11.816], [4.382, 6.175, 7.842], [0.307, 8.926, 5.844], [2.952, 1.602, 7.319], [10.654, 1.389, 11.917], [9.379, 8.102, 11.265], [8.039, 1.563, 12.483], [6.706, 3.727, 13.921], [5.263, 8.869, 7.486], [9.243, 3.041, 10.649], [1.824, 10.017, 12.148], [6.665, 4.502, 8.635], [7.172, 7.143, 13.193], [1.741, 2.921, 9.057], [0.81, 10.486, 5.948], [0.291, 10.408, 12.548], [8.231, 9.89, 6.081], [1.231, 6.247, 11.302], [3.3, 6.447, 10.292], [2.766, 6.458, 11.88], [6.527, 8.613, 13.41], [0.596, 0.721, 8.334], [5.704, 4.402, 12.919], [1.757, 6.42, 9.738], [3.448, 6.298, 5.473], [4.139, 8.991, 5.183], [9.53, 9.602, 11.832], [2.982, 0.533, 11.512], [5.988, 3.974, 11.338], [2.056, 1.378, 8.652], [9.696, 3.338, 13.367], [9.255, 8.261, 9.664], [9.955, 4.03, 15.773], [6.316, 6.335, 10.032], [4.148, 4.024, 13.33], [9.917, 4.424, 10.182], [1.718, 3.257, 14.272], [1.498, 8.148, 5.053], [10.365, 4.466, 8.641], [9.383, 2.338, 12.104], [6.758, 9.815, 5.423], [2.825, 8.132, 7.264], [5.638, 4.766, 9.953], [8.307, 6.558, 7.934], [2.994, 7.885, 5.656], [3.998, 7.814, 9.731], [2.708, 0.607, 9.9], [3.152, 2.731, 13.626], [8.932, 0.849, 6.473], [0.228, 7.385, 11.756], [9.318, 9.075, 5.155], [3.603, 5.219, 6.734], [0.397, 2.699, 6.726], [4.455, 2.186, 7.12], [5.073, 0.924, 6.284], [4.048, 5.037, 10.058], [0.528, 4.793, 11.308], [5.297, 2.321, 8.52], [10.45, 8.149, 7.263], [1.056, 3.74, 7.834], [5.976, 6.045, 13.011], [9.045, 8.014, 8.092], [8.076, 9.159, 7.514], [2.67, 5.524, 23.595], [0.766, 9.669, 18.195], [9.666, 5.524, 23.591], [9.656, 8.31, 18.375], [6.306, 6.839, 19.432], [4.415, 5.855, 19.472], [4.304, 7.262, 17.914], [7.927, 0.379, 19.589], [9.659, 2.715, 23.651], [2.665, 0.274, 23.601], [0.917, 1.566, 23.229], [0.921, 0.312, 21.645], [9.854, 2.998, 17.704], [9.672, 9.403, 22.131], [9.671, 0.275, 23.602], [0.916, 3.038, 21.842], [4.418, 6.814, 23.227], [9.528, 1.622, 19.276], [8.447, 6.692, 17.67], [6.167, 7.964, 23.654], [8.037, 5.558, 19.409], [6.163, 0.273, 23.587], [2.609, 8.465, 18.142], [7.926, 0.307, 21.645], [2.669, 4.151, 22.124], [9.717, 4.379, 19.936], [4.44, 9.818, 18.093], [2.618, 6.918, 19.696], [6.013, 3.172, 18.154], [6.126, 9.651, 20.005], [9.663, 4.149, 22.125], [7.904, 5.56, 21.645], [0.903, 5.775, 19.503], [4.363, 0.604, 19.593], [9.79, 8.654, 16.243], [6.161, 4.154, 22.128], [2.67, 2.716, 23.652], [9.629, 9.675, 20.049], [2.668, 7.966, 23.653], [7.896, 9.505, 18.078], [2.662, 9.713, 19.908], [6.298, 1.625, 19.427], [7.922, 8.284, 21.842], [9.685, 6.919, 19.852], [6.163, 5.522, 23.606], [2.573, 9.325, 16.301], [4.406, 0.305, 21.64], [0.552, 5.658, 14.163], [6.169, 9.395, 22.124], [6.16, 2.714, 23.652], [2.683, 4.42, 20.002], [4.419, 8.28, 21.834], [9.373, 1.502, 16.451], [4.413, 1.564, 23.221], [2.659, 3.161, 18.423], [4.415, 3.028, 21.826], [4.344, 4.431, 17.993], [7.917, 6.813, 23.229], [0.921, 8.284, 21.832], [0.922, 5.561, 21.64], [7.91, 3.034, 21.832], [0.882, 0.608, 19.566], [0.921, 6.818, 23.223], [2.67, 9.402, 22.126], [4.422, 5.557, 21.643], [5.978, 8.455, 18.225], [2.613, 1.761, 19.906], [4.219, 1.886, 17.922], [7.913, 1.568, 23.223], [9.673, 7.964, 23.654], [0.861, 7.105, 17.809], [7.967, 3.938, 17.991], [7.91, 2.32, 14.904], [4.9, 0.538, 16.081], [6.17, 4.395, 19.937], [8.103, 7.365, 11.881], [9.838, 6.441, 15.835], [3.739, 1.668, 14.678], [5.975, 8.886, 16.276], [8.118, 6.986, 14.515], [7.817, 9.158, 15.342], [0.714, 0.011, 16.104], [2.853, 2.015, 12.194], [7.606, 1.538, 8.975], [10.45, 10.366, 14.103], [1.001, 4.334, 17.99], [6.403, 2.182, 16.511], [3.653, 7.274, 14.499], [1.199, 1.774, 17.77], [6.395, 0.077, 12.546]]}, "run_times": ["melt and quench of 2 cells with the learned potential PET-MAD, 64 runs (162 atoms): 2,376 to 4,956 s each on 4 vCPUs (AMD EPYC, Intel Xeon).", "r²SCAN relaxation, 126 runs (162 atoms): 130 to 880 s each on 16 vCPUs (AMD EPYC, Intel Xeon).", "HSE06 single point, 4 runs (162 atoms): 788 to 1,684 s each on 16 vCPUs (Intel Xeon)."]}